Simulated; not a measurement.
{"formula": "LiSi2N3", "space_group": "Cmc2_1", "property": "Seebeck coefficient against doping and temperature", "of": {"carriers": "electrons"}, "method": {"name": "Boltzmann equation at a constant relaxation time, on r²SCAN's bands with spin–orbit coupling", "program": "The DFT code and BoltzTraP2 26.3.1", "known_error": "In our only tests with gaps over 1 eV in r²SCAN, on three oxides and TiCoSb, whose gaps reach 2.2 eV, it fell short of all 14 measured coefficients, typically by a third."}, "notes": ["BoltzTraP2 interpolated the bands from 387 k-points that symmetry leaves distinct, and misses further points near the edges by about 1 meV.", "Each mass is that of one parabolic band with as many electrons and the same conductivity or Seebeck coefficient.", "The values without an axis are for grains of all orientations side by side.", "While one sign of carrier conducts, the coefficient depends on how the relaxation time changes with energy, and not on its length. The second set of values has scattering in proportion to the density of states, which in doped crystals missed measurements by more, nearly always falling short, and sometimes had the wrong sign.", "Doping only moves the Fermi level in the static crystal's bands, which is crude at 10²¹ per cm³. Phonon drag and polarons are left out, and whether the crystal can be so doped or so heated isn't calculated.", "The remaining notes are on the crystal's structure and ground state.", "The gap in r²SCAN is typically 20 to 30% too narrow, by our tests."], "caution": "Some of these results are doubtful; see the notes after them.", "values": {"net_doping_per_cm3": [1e+18, 1e+19, 1e+20, 1e+21], "seebeck_coefficient_microvolt_per_K": {"300 K": [-512, -319, -171, -103], "600 K": [-695, -498, -314, -161], "900 K": [-775, -577, -382, -201]}, "seebeck_coefficient_with_scattering_by_density_of_states_microvolt_per_K": {"300 K": [-440, -246, -70, -32], "600 K": [-551, -354, -167, -62], "900 K": [-636, -439, -247, -102]}, "seebeck_coefficient_by_axis_microvolt_per_K": {"a": {"300 K": [-532, -337, -179, -98], "600 K": [-701, -504, -316, -163], "900 K": [-785, -587, -392, -213]}, "b": {"300 K": [-515, -321, -176, -107], "600 K": [-704, -507, -322, -168], "900 K": [-783, -585, -390, -207]}, "c": {"300 K": [-506, -313, -166, -103], "600 K": [-689, -493, -309, -157], "900 K": [-768, -570, -376, -194]}}, "conductivity_over_relaxation_time_1e18_per_ohm_m_s": {"300 K": [0.036, 0.36, 3.6, 31], "600 K": [0.033, 0.33, 3.2, 29], "900 K": [0.029, 0.29, 2.9, 27]}, "conductivity_over_relaxation_time_by_axis_1e18_per_ohm_m_s": {"a": {"300 K": [0.016, 0.17, 1.8, 15], "600 K": [0.016, 0.16, 1.6, 15], "900 K": [0.015, 0.15, 1.5, 14]}, "b": {"300 K": [0.026, 0.26, 2.6, 24], "600 K": [0.025, 0.25, 2.5, 23], "900 K": [0.023, 0.23, 2.3, 22]}, "c": {"300 K": [0.066, 0.66, 6.3, 53], "600 K": [0.057, 0.57, 5.5, 50], "900 K": [0.049, 0.49, 4.9, 45]}}, "fermi_level_above_the_conduction_band_bottom_eV": {"300 K": [-0.08, -0.02, 0.06, 0.18], "600 K": [-0.25, -0.13, 0.0, 0.16], "900 K": [-0.45, -0.27, -0.09, 0.12]}, "conductivity_mass_in_electron_masses": {"300 K": [0.78, 0.78, 0.79, 0.92], "600 K": [0.87, 0.87, 0.88, 0.96], "900 K": [0.97, 0.97, 0.98, 1.0]}, "seebeck_mass_in_electron_masses": {"300 K": [1.2, 1.2, 1.6, 3.7], "600 K": [2.4, 2.4, 2.6, 3.4], "900 K": [2.9, 3.0, 3.0, 3.2]}, "highest_power_factor_over_relaxation_time_1e10_W_per_m_K2_s": {"300 K": 33, "600 K": 76, "900 K": 110}, "doping_at_that_power_factor_per_cm3": {"300 K": 9e+20, "600 K": 1e+21, "900 K": 1e+21}, "seebeck_coefficient_at_that_power_factor_microvolt_per_K": {"300 K": -109, "600 K": -161, "900 K": -201}, "gap_of_these_bands_eV": 5.75}, "structure": {"cell": {"a": 9.206, "b": 5.286, "c": 4.778}, "sites": [["Li", "4a", 0, 0.159, 0], ["Si", "8b", 0.1658, 0.3366, 0.4875], ["N", "4a", 0, 0.2255, 0.5666], ["N", "8b", 0.1981, 0.3606, 0.126]], "relaxed_in": "r²SCAN", "starting_structure": "a calculated one from the Materials Project"}, "ground_state": {"method": "r²SCAN", "program": "dft", "energy_above_hull_meV_per_atom": 0, "magnetic_order": "none"}, "notes_on_the_results": {"notes": ["The bands have a gap of 5.75 eV, against a gap of 5.75 eV without spin–orbit coupling.", "Within 0.3 eV of their bottom, the conduction bands have minima at Γ (one valley), at Γ (one valley, 0.09 eV higher), at a point near k = (0.98, 0.33, 0.27) (4 valleys, 0.14 eV higher) and at Γ (one valley, in one spin–orbit branch, 0.30 eV higher). Here k is in the reciprocal axes of the conventional cell. Valleys with a barrier of under 15 meV between them count as one. Where the coupling parts the spins, a valley that is named for a point may lie beside it.", "The highest power factor is sought among the dopings of 10¹⁷ to 10²¹ per cm³ that give the coefficient the carriers' own sign, and leave the Fermi level within 0.5 eV of the gap. At 600 and 900 K it is still rising at one of those limits."]}, "run_times": {"this_property": ["r²SCAN+SOC single point with band energies, 3 runs (12 atoms, 96 k-points): from 12 s (bands at 68 k-points) to 25 s (bands at 228 k-points) on 16 vCPUs (AMD EPYC), summing to 54 s.", "BoltzTraP2, band interpolation and Boltzmann transport (12 atoms, 16 bands, 387 irreducible k-points): 10 s on 4 vCPUs (AMD EPYC).", "BoltzTraP2, band interpolation and search for valleys (12 atoms, 16 bands, 387 irreducible k-points): 5 s on 4 vCPUs (AMD EPYC).", "Together these used 15 vCPU-minutes."]}}